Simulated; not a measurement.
{"formula": "LiNb3O8", "space_group": "P2_1/c", "property": "relaxed structure and ground state", "method": {"name": "PBE", "program": "dft", "in_general": "The crystal is relaxed with density functional theory in a plane-wave PAW code, using PBE, a GGA functional, with spin. DFT starts from a learned potential's guess (PET-MAD or PET-OMat) where that lies near the starting structure, and from the starting structure too where the guess goes far. A few collinear magnetic orders are tried wherever a moment survives, and the relaxation keeps the starting symmetry unless such an order lowers it. All this is at 0 K, for perfectly ordered crystals, without zero-point energy, spin–orbit coupling, a Hubbard U or long-range dispersion forces."}, "structure": {"cell": {"a": 7.584, "b": 5.065, "c": 15.488, "beta": 106.97}, "sites": [["Li", "4e", 0.2329, 0.2411, 0.077], ["Nb", "4e", 0.018, 0.7379, 0.1652], ["Nb", "4e", 0.252, 0.7418, 0.4253], ["Nb", "4e", 0.4928, 0.2302, 0.3316], ["O", "4e", -0.0026, 0.0581, 0.099], ["O", "4e", 0.0823, 0.5867, 0.7825], ["O", "4e", 0.1475, 0.0627, 0.4496], ["O", "4e", 0.2347, 0.5996, 0.1545], ["O", "4e", 0.2834, 0.0835, 0.8458], ["O", "4e", 0.3509, 0.6057, 0.5387], ["O", "4e", 0.4167, 0.0664, 0.2192], ["O", "4e", 0.4589, 0.5787, 0.8988]], "relaxed_in": "PBE", "starting_structure": "a measured one from the Crystallography Open Database", "before_relaxation": {"space_group": "P2_1/c", "cell": {"a": 7.457, "b": 5.033, "c": 15.262, "beta": 107.34}, "sites": [["Li", "4e", 0.2403, 0.2327, 0.0799], ["Nb", "4e", 0.0167, 0.7424, 0.1646], ["Nb", "4e", 0.2508, 0.7451, 0.4249], ["Nb", "4e", 0.4917, 0.2304, 0.3315], ["O", "4e", 0.0005, 0.0598, 0.0989], ["O", "4e", 0.0852, 0.5886, 0.7843], ["O", "4e", 0.1472, 0.0613, 0.4515], ["O", "4e", 0.2354, 0.6, 0.1558], ["O", "4e", 0.2775, 0.0855, 0.8449], ["O", "4e", 0.3551, 0.6077, 0.5389], ["O", "4e", 0.4154, 0.0674, 0.2183], ["O", "4e", 0.4625, 0.5796, 0.8994]]}}, "values": {"volume_Å3_per_atom": 11.85, "density_g_per_cm3": 4.83, "formation_energy_eV_per_atom": -2.627, "band_gap_eV": 3.16, "least_direct_gap_eV": 3.22, "magnetic_order": "none"}, "measured": ["Measured at an unlisted temperature: a = 7.457 Å, b = 5.033 Å, c = 15.262 Å and β = 107.34° (Acta Chemica Scandinavica, 1971; COD 9015591). The relaxed volume is 4.1% larger. In the measured cell, the relaxed fractional coordinates put every atom within 0.08 Å of its measured place."], "notes_on_the_results": {"notes": ["Relaxed LiNb₃O₈: space group P2_1/c, 48 atoms in the primitive cell, 11.85 Å³ per atom, 4.83 g/cm³", "Neighbours: Li has 6 O at 2.13 to 2.43 Å [LiO₆ octahedron, uneven bonds, angles 74 to 108°]. Nb1 and Nb2 have 6 O (5 at 1.83 to 2.11 and 1 at 2.37 to 2.42 Å) [NbO₆ octahedron, uneven bonds, angles 73 to 106°]. Nb3 has 6 O at 1.86 to 2.18 Å [NbO₆ octahedron, uneven bonds, angles 77 to 107°]. O1 and O3 have 2 Nb at 1.89 to 2.05 Å and 1 Li at 2.13 Å. O2 and O5 have 3 Nb (2 at 1.91 to 2.11 and 1 at 2.37 to 2.42 Å, the nearest two 134 to 135° apart). O4 and O6 have 2 Nb (1 at 1.83 to 1.84 and 1 at 2.12 to 2.18 Å) and 1 Li at 2.13 to 2.17 Å. O7 and O8 have 2 Nb at 1.86 to 2.07 Å (132 to 137° apart) and 1 Li at 2.40 to 2.43 Å. The shortest Li–Nb distance is 3.28 Å and Nb–Nb 3.29 Å.", "Formation energy: −2.627 eV per atom, from bcc Li (space group Im-3m), bcc Nb (space group Im-3m) and O₂ molecules.", "Magnetism: no moments survive from a start with parallel spins.", "Band gap (PBE): 3.16 eV, indirect, from the zone-boundary point k = (0.5, 0, 0) to a point near k = (0, 0.32, 0). The least direct gap is 3.22 eV, at Γ. Here k is in the reciprocal axes of the conventional cell."]}, "run_times": {"this_calculation": ["The learned potential PET-MAD, first guess at the structure, which DFT may not use (48 atoms): 13 s on 4 vCPUs (Intel Xeon).", "PBE single point, 2 runs (48 atoms): 8 s (18 k-points, spin-polarised) and 20 s (64 k-points) on 16 vCPUs.", "PBE relaxation (48 atoms, 18 k-points, 10 steps): 18 s on 16 vCPUs (AMD EPYC).", "PBE single point with band energies, 4 runs (48 atoms, 18 k-points): from 12 s (bands at 31 k-points) to 36 s (bands at 52 k-points) on 16 vCPUs, summing to 76 s.", "Together these used 33 vCPU-minutes."]}}